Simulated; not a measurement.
{"series": "Loss of L from NiL2 as a neutral molecule, in the gas", "what_changes": "the ligand L", "about": "These values are gathered from the members' own records, and the series may have further members that aren't given here. A pair of members is compared in the methods that have both. The methods disagree on it if two put it in opposite orders, each by more than any stated margin, and it's otherwise too close to tell if one is within that margin. Signs are counted likewise. A percentage is null where the mean size is within the margin. Agreement between methods doesn't show that they're right.", "quantities": [{"quantity": "the reaction's enthalpy at 298 K, in kJ/mol", "methods_and_checks": ["Single points, in Gaussian bases, on PBE0-D3(BJ) structures, with shared vibrational and spin–orbit terms. CCSD(T) is in a triple-zeta basis, with MP2's correction to quadruple zeta. A member may never have been made. The check that follows covers only the members that are marked as within it. On 25 measured binding enthalpies of neutral ligands (mostly CO on transition metals, and amines and ethers on group 13), ωB97M-V is off by a mean of 13 kJ/mol (12%), and misses the marks that were set beforehand."], "members": [{"member": "Ni(CO)2 (L = CO, carbonyl)", "note": "It's within the check. CCSD(T) is unsure for Ni(CO), whose T1 diagnostic is 0.041.", "ωB97M-V": 165.7, "PBE0-D3(BJ)": 189.9, "r²SCAN-D4": 222.5, "ωB97M(2)": 204.6, "CCSD(T)": 176.2}, {"member": "Ni(PF3)2 (L = PF3, trifluorophosphine)", "note": "It's within the check.", "ωB97M-V": 146.0, "PBE0-D3(BJ)": 160.6, "r²SCAN-D4": 185.2, "ωB97M(2)": 178.0, "CCSD(T)": 152.9}, {"member": "Ni(PMe3)2 (L = PMe3, trimethylphosphine)", "note": "It's within the check. ωB97M-V's reaction energy is 53 kJ/mol below CCSD(T)'s 231 (both electronic), so the main value is unsure. In ωB97M-V, Ni(PMe3) is a mixture of spins (⟨S²⟩ is 0.15, against 0.00 for a pure singlet), and its energy isn't corrected for that. In ωB97M-V the triplet of Ni(PMe3) is only 8 kJ/mol higher, which is too little to be sure of its spin. CCSD(T) is unsure for Ni(PMe3), whose T1 diagnostic is 0.102.", "ωB97M-V": 172.4, "PBE0-D3(BJ)": 179.2, "r²SCAN-D4": 205.3, "ωB97M(2)": 222.6, "CCSD(T)": 225.3}], "agreement": {"margin": 4.0, "all methods": {"on_each_member's_sign": {"agree": 3, "disagree": 0}, "on_each_pair's_order": {"agree": 2, "disagree": 1}}, "PBE0-D3(BJ) against ωB97M-V": {"on_each_member's_sign": {"agree": 3, "disagree": 0}, "on_each_pair's_order": {"agree": 2, "disagree": 1}, "mean_difference": 15.2, "mean_absolute_difference_as_percent_of_the_mean_size": 9.4, "mean_absolute_difference_in_changes_between_members_as_percent_of_their_mean_size": 65.9}, "r²SCAN-D4 against ωB97M-V": {"on_each_member's_sign": {"agree": 3, "disagree": 0}, "on_each_pair's_order": {"agree": 2, "disagree": 1}, "mean_difference": 43.0, "mean_absolute_difference_as_percent_of_the_mean_size": 26.6, "mean_absolute_difference_in_changes_between_members_as_percent_of_their_mean_size": 90.5}, "ωB97M(2) against ωB97M-V": {"on_each_member's_sign": {"agree": 3, "disagree": 0}, "on_each_pair's_order": {"agree": 3, "disagree": 0}, "mean_difference": 40.4, "mean_absolute_difference_as_percent_of_the_mean_size": 25.0, "mean_absolute_difference_in_changes_between_members_as_percent_of_their_mean_size": 68.9}, "CCSD(T) against ωB97M-V": {"on_each_member's_sign": {"agree": 3, "disagree": 0}, "on_each_pair's_order": {"agree": 3, "disagree": 0}, "mean_difference": 23.4, "mean_absolute_difference_as_percent_of_the_mean_size": 14.5, "mean_absolute_difference_in_changes_between_members_as_percent_of_their_mean_size": 174.2}}}, {"quantity": "the length of the bond that breaks, in Å", "methods_and_checks": ["Relaxed in PBE0-D3(BJ), in the DFT code. On 33 measured gas-phase bond lengths, PBE0-D3(BJ) is off by a mean of 0.009 Å (0.5%), and passes the marks that were set beforehand."], "members": [{"member": "Ni(CO)2 (L = CO, carbonyl)", "PBE0-D3(BJ)": 1.748}, {"member": "Ni(PF3)2 (L = PF3, trifluorophosphine)", "PBE0-D3(BJ)": 2.036}, {"member": "Ni(PMe3)2 (L = PMe3, trimethylphosphine)", "PBE0-D3(BJ)": 2.1}]}]}